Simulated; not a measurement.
{"formula": "Re2SCl12", "space_group": "P2_1/m", "property": "altermagnetism and spin splitting", "method": {"name": "r²SCAN+rVV10", "program": "dft", "known_error": "Its classing of a given order agreed with a second analysis for all 137 antiferromagnets in our tests, so it is as sure as the calculated order and structure."}, "notes": ["The values leave out spin–orbit coupling.", "The remaining notes are on the crystal's structure and ground state.", "Without a U, the gap in r²SCAN+rVV10 of a compound with moments on an open d shell can be several times too narrow.", "With spin–orbit coupling a gap in r²SCAN+rVV10 is usually too narrow, so it needn't be nearer the real one than the gap without.", "The magnetic orders were compared without spin–orbit coupling, which is strong on Re, and can change which is lowest.", "r²SCAN+rVV10 can choose the wrong magnetic order, or give one to a crystal that really has none."], "structure": {"cell": {"a": 8.249, "b": 10.529, "c": 8.582, "beta": 92.67}, "sites": [["Re", "2e", 0.1343, 0.25, 0.3856], ["Re", "2e", 0.3621, 0.25, 0.6214], ["S", "2e", 0.6773, 0.25, 0.9362], ["Cl", "2e", 0.306, 0.25, 0.8854], ["Cl", "2e", 0.427, 0.25, 0.3521], ["Cl", "2e", 0.8626, 0.25, 0.4255], ["Cl", "2e", 0.9075, 0.25, 0.8718], ["Cl", "4f", 0.1104, 0.0937, 0.2007], ["Cl", "4f", 0.1638, 0.0845, 0.5841], ["Cl", "4f", 0.3262, 0.6002, 0.9172], ["Cl", "4f", 0.4438, 0.5935, 0.3319]], "relaxed_in": "r²SCAN+rVV10", "starting_structure": "a calculated one from the Materials Project"}, "values": {"is_altermagnet": false, "largest_spin_moment_within_a_sphere_μB": 1.36}, "ground_state": {"method": "r²SCAN+rVV10", "program": "dft", "energy_above_hull_meV_per_atom": 7, "magnetic_order": "antiferromagnetic"}, "notes_on_the_results": {"notes": ["In the calculated order, spins are opposed in all of the Re1–Re2 pairs at 2.70 Å. An element's sites are numbered as they come in the structure. The real crystal's pattern can be another.", "It isn't an altermagnet, since an inversion takes one spin's atoms to the other's, which makes the two spins' bands the same at every k-point. None of the orders that were searched is one."]}}